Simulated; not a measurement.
{"series": "W(CH3NCH2)(N(CH3)2)* → W(N(CH3)2)* + CH3NCH2*, on the clean faces of conductors", "what_changes": "the face", "about": "These values are gathered from the members' own records, and the series may have further members that aren't given here. A pair of members is compared in the methods that have both. The methods disagree on it if two put it in opposite orders, each by more than any stated margin, and it's otherwise too close to tell if one is within that margin. Signs are counted likewise. A percentage is null where the mean size is within the margin. Agreement between methods doesn't show that they're right.", "quantities": [{"quantity": "the reaction's energy, in eV", "methods_and_checks": ["Plane-wave PAW DFT. rev-vdW-DF2 made the structures and vibrations, from starts that learned potentials proposed, and r²SCAN+rVV10, optB88-vdW and RPBE are single points on those structures. optB88-vdW is close kin to rev-vdW-DF2, so their agreement shows little, and RPBE has no dispersion, so it binds large fragments too weakly. A star marks what is adsorbed. Each fragment is alone in its cell on a clean face, where a film that grows is crowded and rough. Energies are electronic, with no zero-point energy unless they say so. Against 9 binding energies of H, O and small molecules on Ru, Rh and Ir, derived from measurements, the mean absolute error was 0.33 eV (29% of the mean size) in rev-vdW-DF2, 0.49 (43%) in r²SCAN+rVV10, 0.33 (29%) in optB88-vdW and 0.29 (25%) in RPBE. In rev-vdW-DF2, all of them were too strong. RPBE's error is mostly that of NH₃ and two alkanes, which it binds too weakly or not at all. In rev-vdW-DF2, 7 differences between them of over 0.2 eV (0.61 on average) were 25% off, and 100% had the right sign. So rev-vdW-DF2 missed our pass mark (0.2 eV and 25%, with differences under 50% off and 85% right in sign). Trends between faces are barely tested. No measured case had a halogen, a precursor or a large ligand, or was on Mo or a compound. In all 26 whole reactions that were checked against tabulated enthalpies (of metal halides, carbonyls and RuO₄), all four methods put the way from the gaseous precursor to the film too far uphill, by a mean 1.6 to 1.9 eV a molecule (47% to 57% of the mean size). Their spread doesn't show this error, and how it's shared among the steps is unknown."], "members": [{"member": "W(110)", "rev-vdW-DF2": 0.65, "r²SCAN+rVV10": 0.69, "optB88-vdW": 0.66, "RPBE": 0.59}, {"member": "tetragonal WSi₂(112)", "note": "CH3NCH2* moves an atom of the slab by 1.35 Å, so it doesn't simply lie on the face as that was cut.", "rev-vdW-DF2": 0.52, "r²SCAN+rVV10": 0.58, "optB88-vdW": 0.45, "RPBE": 0.2}], "agreement": {"margin": 0.05, "all methods but RPBE": {"on_each_member's_sign": {"agree": 2, "disagree": 0}, "on_each_pair's_order": {"agree": 1, "disagree": 0}}, "all methods": {"on_each_member's_sign": {"agree": 2, "disagree": 0}, "on_each_pair's_order": {"agree": 1, "disagree": 0}}, "r²SCAN+rVV10 against rev-vdW-DF2": {"on_each_member's_sign": {"agree": 2, "disagree": 0}, "on_each_pair's_order": {"agree": 1, "disagree": 0}, "mean_difference": 0.05, "mean_absolute_difference_as_percent_of_the_mean_size": 8.5, "mean_absolute_difference_in_changes_between_members_as_percent_of_their_mean_size": 15.4}, "optB88-vdW against rev-vdW-DF2": {"on_each_member's_sign": {"agree": 2, "disagree": 0}, "on_each_pair's_order": {"agree": 1, "disagree": 0}, "mean_difference": -0.03, "mean_absolute_difference_as_percent_of_the_mean_size": 6.8, "mean_absolute_difference_in_changes_between_members_as_percent_of_their_mean_size": 61.5}, "RPBE against rev-vdW-DF2": {"on_each_member's_sign": {"agree": 2, "disagree": 0}, "on_each_pair's_order": {"agree": 1, "disagree": 0}, "mean_difference": -0.19, "mean_absolute_difference_as_percent_of_the_mean_size": 32.5, "mean_absolute_difference_in_changes_between_members_as_percent_of_their_mean_size": 200.0}}}, {"quantity": "the barrier, as the rise from the reactants to the highest of them, the top and the products, in eV", "methods_and_checks": ["Plane-wave PAW DFT. rev-vdW-DF2 made the structures and vibrations, from starts that learned potentials proposed, and r²SCAN+rVV10, optB88-vdW and RPBE are single points on those structures. optB88-vdW is close kin to rev-vdW-DF2, so their agreement shows little, and RPBE has no dispersion, so it binds large fragments too weakly. A star marks what is adsorbed. Each fragment is alone in its cell on a clean face, where a film that grows is crowded and rough. Energies are electronic, with no zero-point energy unless they say so. Against 15 barriers of small molecules on Ru, Rh, Ir and NiAl, derived from measurements (three are those of functionals that match molecular beams, one of them RPBE), the mean absolute error was 0.41 eV (46% of the mean size) in rev-vdW-DF2, 0.50 (55%) in r²SCAN+rVV10, 0.35 (39%) in optB88-vdW and 0.16 (18%) in RPBE. On average rev-vdW-DF2 put the 7 from the gas 0.56 eV (77%) too low, the 5 splittings on the surface 0.29 eV (31%) too low and the 3 recombinations 0.28 eV (22%) too high. In rev-vdW-DF2, 29 differences between them of over 0.2 eV (0.87 on average) were 58% off, and 86% had the right sign. So rev-vdW-DF2 missed our pass mark (0.2 eV and 25%, with differences under 50% off and 85% right in sign). RPBE met it. Trends between faces are barely tested. No measured case had a halogen, a precursor or a large ligand, or was on Mo or a silicide. In all 26 whole reactions that were checked against tabulated enthalpies (of metal halides, carbonyls and RuO₄), all four methods put the way from the gaseous precursor to the film too far uphill, by a mean 1.6 to 1.9 eV a molecule (47% to 57% of the mean size). Their spread doesn't show this error, and how it's shared among the steps is unknown."], "members": [{"member": "W(110)", "rev-vdW-DF2": 1.16, "r²SCAN+rVV10": 1.29, "optB88-vdW": 1.13, "RPBE": 1.14}, {"member": "tetragonal WSi₂(112)", "note": "CH3NCH2* moves an atom of the slab by 1.35 Å, so it doesn't simply lie on the face as that was cut. ", "rev-vdW-DF2": 1.18, "r²SCAN+rVV10": 1.34, "optB88-vdW": 1.16, "RPBE": 1.03}], "agreement": {"margin": 0.05, "all methods but RPBE": {"on_each_member's_sign": {"agree": 2, "disagree": 0}, "on_each_pair's_order": {"agree": 0, "disagree": 0, "too_close_to_tell": 1}}, "all methods": {"on_each_member's_sign": {"agree": 2, "disagree": 0}, "on_each_pair's_order": {"agree": 0, "disagree": 0, "too_close_to_tell": 1}}, "r²SCAN+rVV10 against rev-vdW-DF2": {"on_each_member's_sign": {"agree": 2, "disagree": 0}, "on_each_pair's_order": {"agree": 0, "disagree": 0, "too_close_to_tell": 1}, "mean_difference": 0.145, "mean_absolute_difference_as_percent_of_the_mean_size": 12.4, "mean_absolute_difference_in_changes_between_members_as_percent_of_their_mean_size": null}, "optB88-vdW against rev-vdW-DF2": {"on_each_member's_sign": {"agree": 2, "disagree": 0}, "on_each_pair's_order": {"agree": 0, "disagree": 0, "too_close_to_tell": 1}, "mean_difference": -0.025, "mean_absolute_difference_as_percent_of_the_mean_size": 2.1, "mean_absolute_difference_in_changes_between_members_as_percent_of_their_mean_size": null}, "RPBE against rev-vdW-DF2": {"on_each_member's_sign": {"agree": 2, "disagree": 0}, "on_each_pair's_order": {"agree": 0, "disagree": 0, "too_close_to_tell": 1}, "mean_difference": -0.085, "mean_absolute_difference_as_percent_of_the_mean_size": 7.3, "mean_absolute_difference_in_changes_between_members_as_percent_of_their_mean_size": null}}}]}